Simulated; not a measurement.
{"formula": "TbZn2PN4", "space_group": "I-42m", "property": "refractive index and optical absorption", "method": {"name": "r²SCAN by independent particles, moved to HSE06's gap, without excitons, local fields, phonons or spin–orbit coupling", "program": "our DFT code", "known_error": "We have no test with 4f electrons held in the core, and in our tests on 54 other crystals with direct gaps over 1.2 eV, it missed the refractive index measured below the gap by 3% on average."}, "notes": ["Local fields, which are strong in a molecule or a molecular ion, would lower the index most along its bonds, and can halve the birefringence. The 4f electrons of Tb are held in the core, so every transition from or to them is missing, and the real crystal can absorb light below these onsets.", "The onsets share the error of HSE06's gap. In our tests on six semiconductors with 4f electrons in the core, HSE06's gap was narrower than the measured one, mostly an edge of absorption, by 0.35 eV on average and by up to 0.6.", "Coordinates of k are in the reciprocal axes of the conventional cell.", "The remaining notes are on the crystal's structure and ground state.", "Tb is calculated as trivalent, with its 4f electrons held in the core, so their moment and levels are left out. Its PAW file is pslibrary's, regenerated with an added f projector that was set by agreement with VASP.", "The gap in r²SCAN is usually too narrow, but the 4f levels that are left out, above all Pr's and Tb's, can really lie inside a wide gap, and make the real one narrower still."], "values": {"refractive_index_at_long_wavelengths": 2.35, "electronic_permittivity": 5.52, "refractive_index_at_589_nm": 2.42, "refractive_index_at_589_nm_by_polarisation": {"across c": 2.46, "along c": 2.35}, "birefringence_at_long_wavelengths": 0.097, "birefringence_at_589_nm": 0.105, "abbe_number": 25, "onset_of_direct_absorption_at_1_per_μm_eV": 4.27, "onset_above_band_gap_eV": 0.48, "onset_of_direct_absorption_at_10_per_μm_eV": 4.59, "direct_absorption_at_589_nm_per_μm": 0, "efficiency_of_an_ideal_solar_cell_0.5_μm_thick_by_direct_absorption_percent": 0.0}, "structure": {"cell": {"a": 5.098, "c": 6.935}, "sites": [["Tb", "2a", 0, 0, 0], ["Zn", "4d", 0, 0.5, 0.25], ["P", "2b", 0, 0, 0.5], ["N", "8i", 0.1919, 0.1919, 0.3693]], "relaxed_in": "r²SCAN", "starting_structure": "a calculated one from the Alexandria database"}, "ground_state": {"method": "r²SCAN", "program": "our DFT code", "energy_above_hull_meV_per_atom": 0, "magnetic_order_without_4f_moments": "none"}, "notes_on_the_results": {"notes": ["Every transition is moved up by 0.76 eV, which makes the least direct gap 4.11 eV, as in HSE06. The band gap in HSE06 is 3.79 eV, and without phonons nothing is absorbed between the two.", "The transition across r²SCAN's least direct gap, at the zone-boundary point k = (0, 0, 1), is forbidden or nearly so: its Kane energy 2|p|²/m is under 0.01 eV. The first transition at that point whose mean Kane energy is 1 eV or more lies 0.98 eV higher.", "Some polarisation reaches 1 per μm at 4.17 eV, and at 4.44 eV all of them do, a spread of 0.27 eV. By axis, it is first reached at 4.44 eV across c and 4.17 eV along c.", "Up to 11 eV, the mean ε₂, smoothed by 0.1 eV, has peaks of 6.2 at 5.6 eV, 8.8 at 7.1 eV and 7.0 at 9.3 eV."]}, "run_times": {"this_property": ["Our DFT code, HSE06 single point with band energies (8 atoms, 5×5×5 k-mesh, bands at 4 k-points): 61 s on 16 vCPUs (Intel Xeon).", "Our DFT code, r²SCAN single point with independent-particle optics (8 atoms, 192 k-points, 57 bands, k·p interpolation between the k-points): 59 s on 4 vCPUs (Intel Xeon).", "Our DFT code, r²SCAN single point with independent-particle optics (8 atoms, 192 k-points, 1 k-point for the optics, 18 empty bands): 23 s on 4 vCPUs (Intel Xeon).", "Together these used 22 vCPU-minutes."]}}